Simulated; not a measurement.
{"material": "amorphous SiO₂/largely crystalline HfO₂ with an oxide layer of 50% Mg and 50% Nb, at 10.9×10¹⁴ cations/cm²", "family": "thinner and thicker dipole layers between amorphous silica and largely crystalline hafnia", "design": {"dopant": "Mg", "codopant": "Nb", "share": 50, "cations": 12}, "added_cations_1e14_per_cm2": {"Mg": 5.44, "Nb": 5.44}, "method": "Learned potentials made this structure. NEP89 quenched the two films, and PET-MAD relaxed them, and then, with every mass set to 25 u, melted the middle of the stack at 5000 K, held it at 3200 K for 4.5 ps, cooled it to 1400 K in 9 ps and then to 100 K, and relaxed it. r²SCAN at 500 eV (PAW, Γ point, dipole correction) then relaxed it for up to 12 steps, towards 0.12 eV/Å. Atoms tagged 0 stayed where the potentials put them, and those tagged 2 moved as one body. The undoped stacks' and crystalline oxides' values were calculated beforehand in the DFT code, with the same PAW files. A threshold shift is the vacuum step of a blank, which is the same stack with a layer of HfO₂, less this stack's. The blank's layer has as many cations as this one. What HSE06 adds to the blank is taken from a blank with eight. No cell was tested for whether bonds still join the silica to the hafnia.", "check_against_measurements": "At this dose the method failed its check. With La, Al and Y, mean shifts from the blank were 0.37 V off, where predicting no shift gives 0.29, though the three came out in the measured order. From the stack with no layer, which wasn't the check's zero, they were 0.20 V off. The measured values were interpolated or scaled from other doses, and the other elements and quantities are unchecked at this one. Measured with Mg alone, in other stacks: −0.2 V (Ritzenthaler et al., ICICDT 2015) and −0.5 V (Sato et al., VLSI Symposium 2008), both at unknown doses. No measured shift was compared for Nb.", "limits": "There is no silicon channel, gate metal or fixed charge, and the layer was put at the interface by hand. The potentials have no explicit long-range electrostatics. PET-MAD's energies favour large dipoles more than r²SCAN's do, so it probably exaggerates differences between layers. The slab's free faces can set its gap. The melt's height is fixed by an assumed volume for each oxide, which the added thickness mostly repeats.", "note": "This is one small glass. Its step scatters from glass to glass by 0.6 to 1.2 V, depending on the layer, so only the mean of many is a prediction. A state's shares are as the DFT code divides it among the atoms, and another division would give other shares.", "zero_of_the_shifts": "The blank only adds HfO₂ to HfO₂, which should shift nothing, yet its vacuum step lies 0.41 ± 0.05 V from that of the stack with no layer, for an unknown cause. So the zero of these shifts is unsure by about that much, and those from the blank were mostly more negative than the measured ones. This layer's mean shift is negative from the blank and positive from the stack with no layer, so the calculation doesn't show which way it moves a threshold.", "threshold_shift_of_all_cells_V": {"mean": -0.16, "standard_error": 0.075, "cells": 128, "mean_from_the_stack_with_no_layer": 0.25}, "r2SCAN": {"vacuum_step_hafnia_less_silica_eV": -0.852, "slab_gap_eV": 3.271, "highest_filled_state_shares": {"Si": 0.0, "O": 0.95, "Hf": 0.04, "Nb": 0.0, "Mg": 0.0}, "lowest_empty_state_shares": {"Si": 0.0, "O": 0.32, "Hf": 0.02, "Nb": 0.66, "Mg": 0.0}, "threshold_shift_V": -0.874, "largest_force_left_eV_per_angstrom": 0.097, "dopants": {"Mg": {"effective_coordination_number": 4.47, "oxygen_bond_angstrom": 2.042, "share_of_its_oxygens_on_Si": 0.57, "share_of_its_oxygens_on_Hf": 0.1}, "Nb": {"effective_coordination_number": 4.79, "oxygen_bond_angstrom": 1.943, "share_of_its_oxygens_on_Si": 0.12, "share_of_its_oxygens_on_Hf": 0.52}}, "Si_O_Si_bridges": 44, "oxygens_on_one_Si": 9, "O_O_bonds": 0}, "structure_from_the_learned_potentials": {"cell_angstrom": [10.5, 10.5, 30.0], "elements": "Si Si O O O O Si Si O Si Si Si O O Si O O O O O Si Si Si O Si Si O O Si Si O Si O O O O O Si Si O O O O O O O O O O O Si O Si O O O Si O O O Si O O O O O O O O Si Si O O O O O O O O Hf Hf O Hf Hf O O Hf O O Hf Hf O O O Hf O O O O O O O Hf O O Hf Hf Hf Hf O O Hf Hf O O O Hf Hf O O O O O O Hf O O Hf Hf O O O O Hf O O Hf O O O Hf O Hf O O O Nb O O O O Mg O Mg O O Nb Nb Nb O Nb O O O Mg O O O O O Mg O Nb Mg O O Mg", "tags": "010100010111011111010101011000001110111100011011101101011010000110011010122222112222222112211212121211111112222112212221112122121212211111221111111111111111111111111111111111111", "positions_angstrom": [[0.085, 1.847, 6.23], [1.088, 8.2, 9.275], [5.733, 1.923, 8.893], [1.447, 2.586, 11.235], [9.48, 2.924, 5.599], [9.494, 8.159, 6.17], [8.336, 3.964, 6.226], [1.127, 9.113, 12.11], [6.788, 7.422, 5.94], [3.05, 2.659, 11.348], [6.859, 2.157, 10.007], [2.616, 0.611, 13.489], [6.843, 3.628, 5.651], [3.42, 6.351, 11.204], [4.775, 7.219, 11.01], [3.519, 3.9, 12.252], [5.928, 6.118, 10.89], [10.131, 8.515, 12.179], [8.656, 5.58, 6.121], [8.092, 8.474, 13.664], [0.212, 9.227, 6.521], [0.333, 3.766, 11.244], [4.4, 2.756, 8.498], [9.744, 3.502, 12.381], [8.275, 7.118, 6.602], [8.715, 7.197, 9.74], [1.579, 9.077, 10.543], [4.267, 8.167, 5.159], [3.259, 9.254, 5.909], [3.869, 7.798, 8.277], [1.657, 8.867, 5.798], [5.261, 3.991, 5.912], [7.979, 2.338, 13.526], [8.424, 5.764, 10.418], [10.316, 7.495, 15.306], [4.216, 2.88, 5.287], [4.927, 8.286, 12.182], [7.355, 1.063, 12.78], [7.113, 5.088, 11.077], [3.636, 3.001, 9.878], [1.594, 2.156, 5.681], [10.28, 0.24, 6.034], [2.362, 7.375, 8.705], [4.745, 8.028, 9.598], [1.284, 0.105, 12.696], [8.092, 7.309, 8.222], [8.33, 1.7, 9.479], [3.517, 1.295, 12.127], [6.826, 3.732, 10.275], [3.715, 9.208, 7.479], [8.565, 4.047, 13.377], [8.042, 8.306, 10.768], [5.203, 6.975, 5.838], [7.285, 4.699, 12.622], [8.313, 3.641, 7.806], [2.354, 1.405, 14.804], [8.593, 8.948, 12.181], [0.012, 2.103, 7.832], [10.335, 7.251, 9.656], [4.516, 6.73, 7.278], [3.172, 1.799, 5.958], [5.078, 5.465, 5.212], [3.427, 1.845, 7.569], [1.179, 5.125, 11.702], [10.101, 3.678, 9.796], [3.462, 0.288, 5.402], [4.916, 3.97, 7.524], [6.45, 1.365, 11.38], [8.47, 0.054, 12.157], [9.313, 2.744, 8.7], [2.754, 5.327, 12.269], [0.502, 9.185, 8.14], [10.133, 0.768, 19.232], [4.272, 4.294, 23.029], [1.795, 2.538, 24.786], [4.604, 6.043, 24.84], [9.854, 2.536, 24.841], [1.795, 6.041, 24.787], [6.254, 0.264, 13.622], [9.386, 6.003, 19.538], [3.161, 9.54, 23.313], [7.044, 9.542, 24.785], [5.749, 7.789, 24.415], [0.498, 4.286, 24.416], [4.272, 0.791, 23.029], [1.744, 7.791, 22.828], [0.497, 7.787, 24.415], [2.182, 2.82, 17.132], [9.82, 2.806, 17.336], [0.5, 0.786, 24.416], [8.412, 9.539, 23.313], [8.227, 4.356, 19.301], [5.641, 6.171, 20.632], [9.524, 0.788, 23.028], [4.116, 2.581, 19.673], [6.994, 7.787, 22.828], [2.729, 0.763, 19.178], [1.795, 9.539, 24.786], [2.873, 9.547, 21.169], [7.046, 6.042, 24.788], [6.982, 1.763, 16.331], [9.671, 5.929, 17.404], [6.767, 4.246, 20.722], [5.573, 2.468, 21.094], [0.4, 4.567, 15.524], [1.609, 7.751, 20.742], [1.512, 4.333, 20.761], [3.16, 6.043, 23.314], [5.747, 0.789, 24.416], [4.603, 9.54, 24.84], [7.042, 2.539, 24.785], [4.082, 9.579, 19.515], [5.841, 7.439, 16.806], [9.855, 6.037, 24.838], [1.744, 4.29, 22.83], [3.019, 7.798, 19.274], [8.411, 2.537, 23.314], [8.411, 6.038, 23.313], [4.601, 2.543, 24.841], [8.183, 9.573, 21.153], [5.559, 9.571, 20.908], [0.378, 9.456, 20.806], [9.522, 4.285, 23.029], [8.157, 2.506, 21.19], [3.161, 2.542, 23.313], [6.994, 0.789, 22.829], [0.303, 7.724, 19.016], [5.746, 4.291, 24.417], [9.356, 9.363, 19.333], [6.992, 4.291, 22.83], [8.106, 6.017, 21.216], [1.744, 0.792, 22.828], [9.522, 7.788, 23.026], [6.747, 7.878, 20.659], [8.176, 7.608, 19.25], [2.812, 2.55, 21.194], [6.869, 0.84, 20.661], [0.312, 2.587, 20.722], [4.273, 7.792, 23.027], [9.854, 9.537, 24.84], [1.316, 0.774, 20.683], [0.351, 6.064, 20.952], [4.16, 5.938, 19.241], [5.481, 8.183, 18.729], [2.852, 4.303, 19.234], [5.275, 0.917, 19.157], [0.813, 7.786, 17.077], [3.684, 9.926, 13.755], [9.563, 8.96, 17.226], [1.856, 9.225, 16.864], [4.8, 5.936, 17.39], [5.17, 9.946, 15.048], [7.625, 6.886, 15.928], [3.616, 7.804, 13.779], [5.336, 4.115, 19.258], [0.256, 4.361, 19.061], [6.431, 0.57, 17.51], [8.648, 9.044, 15.46], [1.07, 4.231, 17.189], [9.16, 0.204, 15.146], [9.361, 2.628, 19.172], [1.802, 6.149, 17.187], [8.331, 4.047, 15.078], [1.848, 8.077, 13.049], [4.944, 10.268, 12.215], [7.618, 1.912, 18.885], [4.768, 8.026, 15.352], [6.923, 9.456, 16.29], [9.415, 5.643, 13.664], [2.886, 6.018, 21.172], [0.716, 6.542, 13.581], [7.485, 10.085, 18.836], [9.104, 5.728, 15.611], [2.626, 0.852, 16.653], [2.692, 5.904, 13.745], [4.629, 0.184, 16.854], [8.732, 2.15, 15.607]]}, "structure_after_r2SCAN": {"cell_angstrom": [10.5, 10.5, 30.0], "elements": "Si Si O O O O Si Si O Si Si Si O O Si O O O O O Si Si Si O Si Si O O Si Si O Si O O O O O Si Si O O O O O O O O O O O Si O Si O O O Si O O O Si O O O O O O O O Si Si O O O O O O O O Hf Hf O Hf Hf O O Hf O O Hf Hf O O O Hf O O O O O O O Hf O O Hf Hf Hf Hf O O Hf Hf O O O Hf Hf O O O O O O Hf O O Hf Hf O O O O Hf O O Hf O O O Hf O Hf O O O Nb O O O O Mg O Mg O O Nb Nb Nb O Nb O O O Mg O O O O O Mg O Nb Mg O O Mg", "tags": "010100010111011111010101011000001110111100011011101101011010000110011010122222112222222112211212121211111112222112212221112122121212211111221111111111111111111111111111111111111", "positions_angstrom": [[0.085, 1.847, 6.23], [1.088, 8.199, 9.268], [5.733, 1.923, 8.893], [1.446, 2.596, 11.205], [9.48, 2.924, 5.599], [9.494, 8.159, 6.17], [8.336, 3.964, 6.226], [1.127, 9.137, 12.09], [6.788, 7.422, 5.94], [3.045, 2.676, 11.344], [6.856, 2.182, 9.999], [2.6, 0.627, 13.485], [6.843, 3.628, 5.651], [3.415, 6.35, 11.21], [4.766, 7.224, 11.014], [3.488, 3.91, 12.267], [5.928, 6.137, 10.922], [10.137, 8.528, 12.184], [8.656, 5.58, 6.121], [8.094, 8.459, 13.647], [0.212, 9.227, 6.521], [0.329, 3.77, 11.218], [4.4, 2.756, 8.498], [9.741, 3.488, 12.35], [8.275, 7.118, 6.602], [8.723, 7.196, 9.733], [1.57, 9.098, 10.524], [4.267, 8.167, 5.159], [3.259, 9.254, 5.909], [3.869, 7.798, 8.277], [1.657, 8.867, 5.798], [5.261, 3.991, 5.912], [8.003, 2.319, 13.504], [8.422, 5.77, 10.42], [10.326, 7.433, 15.297], [4.216, 2.88, 5.287], [4.908, 8.302, 12.176], [7.353, 1.062, 12.753], [7.109, 5.097, 11.073], [3.654, 3.022, 9.886], [1.594, 2.156, 5.681], [10.28, 0.24, 6.034], [2.362, 7.375, 8.705], [4.742, 8.02, 9.597], [1.273, 0.126, 12.678], [8.092, 7.309, 8.222], [8.331, 1.714, 9.491], [3.503, 1.313, 12.131], [6.805, 3.76, 10.245], [3.715, 9.208, 7.479], [8.571, 4.03, 13.358], [8.064, 8.314, 10.752], [5.203, 6.975, 5.838], [7.284, 4.677, 12.608], [8.313, 3.641, 7.806], [2.302, 1.407, 14.802], [8.596, 8.951, 12.172], [0.012, 2.103, 7.832], [10.344, 7.242, 9.652], [4.516, 6.73, 7.278], [3.172, 1.799, 5.958], [5.078, 5.465, 5.212], [3.427, 1.845, 7.569], [1.167, 5.131, 11.677], [10.099, 3.7, 9.774], [3.462, 0.288, 5.402], [4.916, 3.97, 7.524], [6.449, 1.399, 11.374], [8.466, 0.055, 12.128], [9.313, 2.744, 8.7], [2.728, 5.336, 12.272], [0.502, 9.185, 8.14], [10.067, 0.719, 19.195], [4.158, 4.243, 22.996], [1.682, 2.488, 24.754], [4.491, 5.993, 24.808], [9.74, 2.485, 24.808], [1.682, 5.99, 24.754], [6.256, 0.257, 13.589], [9.314, 5.96, 19.519], [3.048, 9.49, 23.281], [6.93, 9.491, 24.752], [5.636, 7.739, 24.382], [0.384, 4.235, 24.383], [4.158, 0.741, 22.997], [1.63, 7.74, 22.795], [0.383, 7.736, 24.382], [2.124, 2.753, 17.147], [9.762, 2.747, 17.325], [0.386, 0.736, 24.384], [8.299, 9.488, 23.28], [8.158, 4.311, 19.273], [5.562, 6.137, 20.543], [9.41, 0.737, 22.996], [4.04, 2.516, 19.642], [6.881, 7.736, 22.795], [2.652, 0.704, 19.128], [1.682, 9.488, 24.754], [2.783, 9.512, 21.131], [6.932, 5.991, 24.755], [6.989, 1.701, 16.272], [9.662, 5.884, 17.392], [6.685, 4.198, 20.677], [5.487, 2.422, 21.058], [0.372, 4.5, 15.538], [1.545, 7.701, 20.71], [1.434, 4.284, 20.733], [3.047, 5.992, 23.281], [5.633, 0.739, 24.383], [4.49, 9.489, 24.808], [6.928, 2.488, 24.752], [4.02, 9.537, 19.486], [5.843, 7.435, 16.789], [9.741, 5.986, 24.806], [1.63, 4.239, 22.798], [2.975, 7.744, 19.255], [8.297, 2.486, 23.282], [8.298, 5.987, 23.28], [4.488, 2.492, 24.809], [8.097, 9.522, 21.117], [5.478, 9.525, 20.89], [0.295, 9.403, 20.791], [9.408, 4.235, 22.997], [8.071, 2.456, 21.149], [3.048, 2.491, 23.28], [6.88, 0.738, 22.796], [0.254, 7.675, 19.004], [5.633, 4.24, 24.384], [9.298, 9.317, 19.307], [6.878, 4.24, 22.798], [8.009, 5.971, 21.174], [1.631, 0.741, 22.796], [9.409, 7.738, 22.994], [6.67, 7.842, 20.613], [8.108, 7.563, 19.206], [2.722, 2.493, 21.154], [6.795, 0.789, 20.631], [0.221, 2.535, 20.695], [4.159, 7.741, 22.994], [9.74, 9.486, 24.807], [1.235, 0.717, 20.646], [0.27, 6.016, 20.933], [4.082, 5.866, 19.167], [5.447, 8.221, 18.671], [2.763, 4.249, 19.187], [5.207, 0.861, 19.139], [0.806, 7.72, 17.079], [3.676, 9.948, 13.758], [9.561, 8.906, 17.21], [1.856, 9.148, 16.852], [4.818, 5.921, 17.36], [5.192, 9.952, 15.029], [7.627, 6.863, 15.917], [3.61, 7.818, 13.775], [5.254, 4.055, 19.216], [0.172, 4.302, 19.053], [6.408, 0.569, 17.494], [8.644, 9.017, 15.455], [1.041, 4.178, 17.206], [9.194, 0.161, 15.13], [9.297, 2.585, 19.151], [1.793, 6.084, 17.216], [8.319, 4.027, 15.054], [1.858, 8.101, 13.02], [4.922, 10.281, 12.206], [7.528, 1.881, 18.847], [4.777, 8.034, 15.338], [6.928, 9.447, 16.268], [9.416, 5.612, 13.649], [2.802, 5.957, 21.134], [0.678, 6.589, 13.527], [7.446, 10.056, 18.813], [9.1, 5.692, 15.596], [2.61, 0.815, 16.64], [2.639, 5.922, 13.742], [4.61, 0.216, 16.797], [8.743, 2.114, 15.576]]}, "run_times": ["melt and quench of 2 cells with the learned potential PET-MAD, 64 runs (177 atoms): 2,523 to 6,088 s each on 4 vCPUs (AMD EPYC, Intel Xeon).", "r²SCAN relaxation, 128 runs (177 atoms): 108 to 919 s each on 16 vCPUs (AMD EPYC, Intel Xeon).", "HSE06 single point, 4 runs (177 atoms): 481 to 632 s each on 16 vCPUs (AMD EPYC)."]}